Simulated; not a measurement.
{"formula": "SrZnMnF6", "space_group": "P312", "property": "magnetic ordering temperature, exchange couplings and magnons", "method": {"name": "r²SCAN+U (U = 1.7 eV on Mn) fit to collinear orders' energies, with a classical Monte Carlo", "program": "The DFT code and UppASD 6.0.2", "known_error": "On oxides and fluorides with a U it was mostly too low, and came within a quarter of the measured ordering temperature for 7 of 9 in our first test but only 1 of 11 in a second, where it gave 0.1 to 2 times the measured one, and it was far too high for a ferromagnetic iodide."}, "notes": ["These values belong to the calculated collinear order, which may well not be the real one, and another order would have others.", "The couplings are from the energies of collinear orders, with the relaxed crystal held. 16 runs were made, in cells of up to 36 atoms. The k-meshes have 18 to 48 points.", "The model leaves out anisotropy, which can hold a collinear order against a small gain.", "The Curie–Weiss temperature is much rougher than an ordering temperature, and can have the wrong sign where couplings compete.", "A coupling's neighbours are the number of such pairs that an atom of its first site has, on average.", "With the same couplings, quantum spins S would have mean-field and Curie–Weiss temperatures (S + 1)/S times as large as these classical ones.", "With a U the couplings and magnons may still be too strong. Classical spins order too low, which can hide that in the temperature.", "The remaining notes are on the crystal's structure and ground state.", "In our tests on five chlorides and bromides, the gap in r²SCAN with a U was up to 1.5 eV too narrow. We have tested no fluoride, whose gap may be several eV too narrow.", "r²SCAN+U can choose the wrong magnetic order, or give one to a crystal that really has none."], "caution": "Some of these results are doubtful; see the notes after them.", "structure": {"cell": {"a": 5.428, "c": 5.188}, "sites": [["Sr", "1a", 0, 0, 0], ["Zn", "1d", "1/3", "2/3", 0.5], ["Mn", "1f", "2/3", "1/3", 0.5], ["F", "6l", 0.0114, 0.3654, 0.283]], "relaxed_in": "r²SCAN+U (U = 1.7 eV on Mn)", "starting_structure": "a calculated one from the Alexandria database"}, "values": {"curie_temperature_K": null, "mean_field_temperature_K": null, "curie_weiss_temperature_K": 0.75, "model_keeps_the_order": false, "magnon_bandwidth_meV": null, "mean_spins_with_what_they_induce_μB": {"Mn": 5.0}, "chief_couplings": [{"pair": "Mn–Mn", "distance_Å": 5.19, "neighbours": 2, "J_meV": -0.01}, {"pair": "Mn–Mn", "distance_Å": 5.43, "neighbours": 6, "J_meV": 0.04}, {"pair": "Mn–Mn", "distance_Å": 7.51, "neighbours": 12, "J_meV": 0.0}, {"pair": "Mn–Mn", "distance_Å": 9.4, "neighbours": 6, "J_meV": 0.0}]}, "ground_state": {"method": "r²SCAN+U", "program": "dft", "energy_above_hull_meV_per_atom": 27, "magnetic_order": "ferromagnetic", "kind_of_order_is_decided_in_this_method": false}, "notes_on_the_results": {"notes": ["They are fitted to E = −Σ J e·e over pairs of unit vectors, so a positive J favours parallel spins. There are 5 couplings, out to 9.4 Å, which take in those of longer bonds. The fit misses the energies by 0.00 meV per spin, where those energies span 0.16 meV per spin.", "All of one atom's couplings add up to: Mn +0.19 meV.", "Cooled in UppASD, the model ends in another collinear order, 0.02 meV per spin below this order. That gain is 19.9% of the cooled state's energy. In that state the Mn–Mn pairs at 5.19 Å that are parallel in this order have a mean cosine of −1.00, and the Mn–Mn pairs at 7.51 Å that are parallel in this order have a mean cosine of −1.00.", "In a classical Monte Carlo (UppASD) the cooled state orders at 0.65 K, against 0.93 K in mean field. Since that state isn't the collinear order that was calculated, neither of its temperatures is given as a value.", "The remaining notes are on the crystal's structure and ground state.", "The magnetic order is undecided, since the lowest states are too close to rank with confidence.", "The gap depends on the order: in r²SCAN+U and on the same k-points, another state, with opposed spins and no net moment, has a gap that is 0.17 eV wider."]}, "run_times": {"this_property": ["r²SCAN+U single point, 6 runs (18 atoms, spin-polarised): from 19 s (48 k-points) to 29 s (36 k-points) on 4 vCPUs (AMD EPYC), summing to 2.5 min.", "r²SCAN+U single point, 10 runs (36 atoms, spin-polarised): from 13 s (18 k-points) to 19 s (20 k-points) on 16 vCPUs (AMD EPYC), summing to 2.9 min.", "UppASD, classical Heisenberg Monte Carlo temperature scan with the model's ground state (1 spin and 13 couplings per cell, supercells of some thousands of spins): 27 s on 16 vCPUs (Intel Xeon).", "Together these used 63 vCPU-minutes."]}}